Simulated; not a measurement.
{"series": "N adatoms on faces of Mo", "what_changes": "the face", "about": "These values are gathered from the members' own records, and the series may have further members that aren't given here. A pair of members is compared in the methods that have both. The methods disagree on it if two put it in opposite orders, each by more than any stated margin, and it's otherwise too close to tell if one is within that margin. Signs are counted likewise. A percentage is null where the mean size is within the margin. Agreement between methods doesn't show that they're right.", "quantities": [{"quantity": "barrier for hopping, in the easiest direction, in eV", "methods_and_checks": ["Plane-wave PAW in the DFT code. Sites and paths were searched on a learned potential that was corrected to each member's first method, and were converged in every semilocal one, while any hybrid's values are single points. A barrier for hopping is the highest saddle on the lowest route that was found from the adatom's lowest site to a copy of it, less that site's energy. On flat faces, mostly of metals, r²SCAN+rVV10's barriers have a median error of 26% against 87 measurements, which misses our mark of 20%."], "members": [{"member": "Mo(100)", "note": "Its own record lists a doubt.", "PBEsol": 1.202, "r²SCAN+rVV10": 1.129, "RPBE": 0.882}, {"member": "Mo(110)", "r²SCAN+rVV10": 0.794, "PBEsol": 0.793, "RPBE": 0.679}, {"member": "Mo(211)", "note": "Its own record lists a doubt.", "r²SCAN+rVV10": 0.655, "PBEsol": 0.659, "RPBE": 0.677}], "agreement": {"margin": 0.02, "all methods": {"on_each_member's_sign": {"agree": 3, "disagree": 0}, "on_each_pair's_order": {"agree": 2, "disagree": 0, "too_close_to_tell": 1}}, "r²SCAN+rVV10 against PBEsol": {"on_each_member's_sign": {"agree": 3, "disagree": 0}, "on_each_pair's_order": {"agree": 3, "disagree": 0}, "mean_difference": -0.0253, "mean_absolute_difference_as_percent_of_the_mean_size": 2.9, "mean_absolute_difference_in_changes_between_members_as_percent_of_their_mean_size": 13.6}, "RPBE against PBEsol": {"on_each_member's_sign": {"agree": 3, "disagree": 0}, "on_each_pair's_order": {"agree": 2, "disagree": 0, "too_close_to_tell": 1}, "mean_difference": -0.139, "mean_absolute_difference_as_percent_of_the_mean_size": 17.0, "mean_absolute_difference_in_changes_between_members_as_percent_of_their_mean_size": 62.2}}}, {"quantity": "adsorption energy, in eV", "methods_and_checks": ["Plane-wave PAW in the DFT code. Sites and paths were searched on a learned potential that was corrected to each member's first method, and were converged in every semilocal one, while any hybrid's values are single points. An adsorption energy is from the clean slab and the free atom, and is negative where the atom binds. Against 26 measured adsorption energies of metal atoms, nearly all on metals, r²SCAN+rVV10's median error is 26% (0.53 eV; always guessing the measured median gives 15%), and it binds too strongly in 21. That misses our mark of 10%."], "members": [{"member": "Mo(100)", "note": "Its own record lists a doubt.", "PBEsol": -8.198, "r²SCAN+rVV10": -7.379, "RPBE": -7.068}, {"member": "Mo(110)", "r²SCAN+rVV10": -6.741, "PBEsol": -7.344, "RPBE": -6.488}, {"member": "Mo(211)", "note": "Its own record lists a doubt.", "r²SCAN+rVV10": -6.43, "PBEsol": -7.084, "RPBE": -6.222}], "agreement": {"margin": 0.02, "all methods": {"on_each_member's_sign": {"agree": 3, "disagree": 0}, "on_each_pair's_order": {"agree": 3, "disagree": 0}}, "r²SCAN+rVV10 against PBEsol": {"on_each_member's_sign": {"agree": 3, "disagree": 0}, "on_each_pair's_order": {"agree": 3, "disagree": 0}, "mean_difference": 0.692, "mean_absolute_difference_as_percent_of_the_mean_size": 9.2, "mean_absolute_difference_in_changes_between_members_as_percent_of_their_mean_size": 19.4}, "RPBE against PBEsol": {"on_each_member's_sign": {"agree": 3, "disagree": 0}, "on_each_pair's_order": {"agree": 3, "disagree": 0}, "mean_difference": 0.949, "mean_absolute_difference_as_percent_of_the_mean_size": 12.6, "mean_absolute_difference_in_changes_between_members_as_percent_of_their_mean_size": 24.6}}}]}